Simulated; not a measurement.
{"formula": "As2S1.875Se1.125", "space_group": "P2_1/c", "property": "random alloy", "of": {"alloy": "As2(S1-xSex)3", "x": 0.375}, "method": {"name": "r²SCAN+rVV10 on a special quasirandom cell of 80 atoms, at 0 K and without the entropy of mixing; the gap is HSE06's without spin–orbit coupling, self-consistent on one k-point, plus what a dense mesh adds in the end members, and with degenerate band edges averaged", "program": "The DFT code, and icet 4.0 for the arrangement", "known_error": "In our tests on 150 semiconductors to which it gave 1 to 4 eV, HSE06 missed the measured gap by 0.3 eV on average, and was up to about 1 eV too narrow in ionic ones; in 15 alloys, mostly of tetrahedral semiconductors, its bowing was 0.2 eV off on average."}, "notes": ["A point with no name holds a band edge of an end member, and in the alloy may lie on a valley's slope.", "The distances are means over each shared site's 2 nearest atoms.", "Se is spread evenly over 3 kinds of site, though real atoms may prefer one.", "Coordinates of k are in the reciprocal axes of the conventional cell."], "values": {"band_gap_eV": 2.37, "band_gap_with_spin_orbit_eV": 2.36, "gap_type": "indirect", "valence_top_at": "zone-boundary point k = (0.5, 0, 0)", "conduction_bottom_at": "near k = (0.07, 0.29, −0.31)", "least_direct_gap_eV": 2.69, "gaps_to_the_conduction_edge_at_other_points_eV": {"Γ": 2.41, "near k = (0.23, 0.31, −0.28)": 2.45}, "bowing_at_this_x_eV": 0.35, "end_members_gaps_in_this_structure_eV": {"As2S3": 2.72, "As2Se3": 2.01}, "mixing_energy_meV_per_atom": 3.5, "interaction_parameter_eV_per_shared_site": 0.025, "formation_energy_eV_per_atom": -0.155, "density_g_per_cm3": 4.02, "volume_Å3_per_atom": 24.65, "volume_above_vegards_law_percent": 0.4, "mean_nearest_neighbour_distances_Å": {"As–S": 2.28, "As–Se": 2.42}}, "structure": {"cell": {"a": 4.303, "b": 9.806, "c": 12.419, "beta": 109.77}, "sites": [["As", "4e", 0.1114, 0.3051, 0.2344], ["As", "4e", 0.3843, 0.1782, 0.0117], [{"S": 0.625, "Se": 0.375}, "4e", 0.0552, 0.7043, 0.1226], [{"S": 0.625, "Se": 0.375}, "4e", 0.1759, 0.0988, 0.1518], [{"S": 0.625, "Se": 0.375}, "4e", 0.3778, 0.6216, 0.9017]], "relaxed_in": "r²SCAN+rVV10", "starting_structure": "one between the relaxed As2S3 and As2Se3, both begun in the structure of As2S3, which is a measured one from the Crystallography Open Database"}, "ground_state": {"method": "r²SCAN+rVV10", "program": "dft", "energy_above_hull_meV_per_atom": 13}, "notes_on_the_results": {"notes": ["Among measured and predicted phases the hull is of As2SeS2 (P2_1/c) and As2Se3 (P2_1/c), and lies 9 meV per atom below the end members in this structure, from which the mixing energy is taken.", "The structure is the supercell's average, in As2S3's symmetry, and the atoms lie up to 0.16 Å from its sites. A learned potential took the relaxation's first steps, and DFT finished it.", "The formation energy is relative to grey As, orthorhombic S₈ and trigonal Se."]}, "run_times": {"this_property": ["r²SCAN+rVV10 single point, 2 runs (20 atoms, 20 k-points, spin-polarised): 8 to 9 s each on 16 vCPUs (AMD EPYC).", "r²SCAN+rVV10 relaxation, 4 runs (20 atoms): from 6 s (84 k-points, 2 steps) to 18 s (20 k-points, 10 steps) on 16 vCPUs (AMD EPYC), summing to 44 s.", "r²SCAN+rVV10 single point with band energies, 3 runs (20 atoms, 20 k-points): from 9 s (bands at 37 k-points) to 14 s (bands at 72 k-points) on 16 vCPUs (AMD EPYC), summing to 34 s.", "The learned potential PET-MAD, first guess at the structure, which DFT may not use (20 atoms): 16 s on 4 vCPUs (Intel Xeon).", "r²SCAN+rVV10 single point, 2 runs (20 atoms, spin-polarised): 15 s (20 k-points) and 20 s (16 k-points) on 16 vCPUs (Intel Xeon).", "r²SCAN+rVV10 single point, 2 runs (20 atoms, 32 k-points): 19 to 26 s each on 4 vCPUs (Intel Xeon).", "r²SCAN+rVV10 relaxation, 5 runs: from 10 s (20 atoms, 12 k-points, 6 steps) to 2.9 min (80 atoms, 2×2×2 k-mesh, 9 steps) on 16 vCPUs (Intel Xeon), summing to 4.2 min.", "r²SCAN+rVV10 single point with band energies, 4 runs: from 12 s (20 atoms, 20 k-points, bands at 30 k-points) to 53 s (80 atoms, 1 k-point, bands at 7 k-points) on 16 vCPUs (Intel Xeon), summing to 2.0 min.", "r²SCAN+rVV10 single point with band energies, 2 runs (20 atoms, 4 k-points, bands at 5 k-points): 11 to 27 s each on 4 vCPUs (Intel Xeon).", "The learned potential PET-MAD, relaxations of the shaken end members, with the choice of their supercell (80 atoms): 78 s on 4 vCPUs (Intel Xeon).", "HSE06 single point with band energies, 3 runs (20 atoms, bands at 5 k-points): from 27 s (24 k-points) to 72 s (4 k-points) on 16 vCPUs (Intel Xeon), summing to 2.4 min.", "HSE06 single point with band energies (20 atoms, 45 k-points, bands at 5 k-points): 42 s on 32 vCPUs (Intel Xeon).", "icet and the learned potential PET-MAD, search for a special quasirandom structure, and its relaxation to start DFT from (80 atoms): 52 s on 4 vCPUs (AMD EPYC).", "r²SCAN+rVV10+SOC single point with band energies, 2 runs (20 atoms, 4 k-points, bands at 5 k-points): 8 to 15 s each on 16 vCPUs.", "HSE06 single point with unfolded bands (80 atoms, 1 k-point, bands at 5 k-points): 46 min on 16 vCPUs (Intel Xeon).", "Together these used 16 vCPU-hours.", "Its runs, timed or not, include those on its pure end members."]}}